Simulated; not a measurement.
{"formula": "Mg3Mn3O4(BO3)2", "space_group": "P1", "property": "electric field gradients and quadrupole couplings", "method": {"name": "r²SCAN+U (U = 1.7 eV on Mn)", "program": "dft", "known_error": "In our tests on 74 crystals, none a known magnet or with a U, 83 quadrupole couplings lay typically 10% from the measured ones, but small ones can be far off, and in four salts with nearly degenerate d orbitals Fe's Mössbauer splittings were mostly 1.6 to 3 times too large."}, "notes": ["The gradients are for atoms at rest. Vzz is the tensor's principal value of largest size. A coupling is the size of eQVzz/h, for the isotope's tabulated quadrupole moment Q (Stone, IAEA, INDC(NDS)-0833, 2021). A site's number counts its element's sites in the structure's order.", "The gradients are those of the magnetic state, whose order, uneven filling of the orbitals or slight distortion can give a site a gradient or an asymmetry that the structure's symmetry forbids. Where it makes a site's atoms differ, the largest is given. An NQR line leaves out the hyperfine field of that order, which would split it.", "The remaining notes are on the crystal's structure and ground state.", "The crystal's structure is within 0.1 Å of space group P-1.", "In our tests on oxides, the gap in r²SCAN with a U missed measured ones by 0.5 eV on average, and was about as often too wide as too narrow.", "r²SCAN+U can choose the wrong magnetic order, or give one to a crystal that really has none.", "With a U, an order of the d orbitals can distort a crystal far more than it really does."], "caution": "Some of these results are doubtful; see the notes after them.", "structure": {"cell": {"a": 5.485, "b": 6.008, "c": 10.708, "alpha": 90.37, "beta": 95.8, "gamma": 92.16}, "sites": [["Mg", "1a", 0, 0, 0], ["Mg", "1a", 0.0001, 0.5, 0.0006], ["Mg", "1a", 0.2015, 0.7557, 0.7771], ["Mg", "1a", 0.4967, 0.7464, 0.5022], ["Mg", "1a", 0.503, 0.2467, 0.4983], ["Mg", "1a", 0.7978, 0.246, 0.2232], ["Mn", "1a", 0.0002, 0.4961, 0.5012], ["Mn", "1a", 0.2018, 0.2554, 0.7711], ["Mn", "1a", 0.4995, 0.4992, 0.9997], ["Mn", "1a", 0.5002, 0.9996, 0.0002], ["Mn", "1a", 0.8, 0.7475, 0.2299], ["Mn", "1a", 0.9996, 0.9963, 0.4992], ["B", "1a", 0.3004, 0.999, 0.2591], ["B", "1a", 0.3009, 0.4901, 0.259], ["B", "1a", 0.6991, 0.9991, 0.7411], ["B", "1a", 0.7, 0.508, 0.7416], ["O", "1a", 0.0687, 0.0084, 0.1961], ["O", "1a", 0.0687, 0.4927, 0.1961], ["O", "1a", 0.1746, 0.7491, 0.5895], ["O", "1a", 0.1764, 0.2488, 0.5821], ["O", "1a", 0.2509, 0.2699, 0.975], ["O", "1a", 0.2508, 0.7706, 0.9741], ["O", "1a", 0.3335, 0.991, 0.3874], ["O", "1a", 0.3351, 0.4939, 0.3874], ["O", "1a", 0.4922, 0.0025, 0.8077], ["O", "1a", 0.4934, 0.5182, 0.8078], ["O", "1a", 0.507, 0.9991, 0.1927], ["O", "1a", 0.5076, 0.4838, 0.1924], ["O", "1a", 0.6655, 0.0021, 0.6127], ["O", "1a", 0.6655, 0.4992, 0.6133], ["O", "1a", 0.7483, 0.7289, 0.0265], ["O", "1a", 0.7491, 0.2291, 0.0261], ["O", "1a", 0.8232, 0.7425, 0.4183], ["O", "1a", 0.8252, 0.2443, 0.4109], ["O", "1a", 0.9307, 0.9912, 0.8041], ["O", "1a", 0.9321, 0.5069, 0.8047]], "relaxed_in": "r²SCAN+U (U = 1.7 eV on Mn)", "starting_structure": "a calculated one from the Materials Project"}, "values": {"sites": {"Mg1": {"Vzz_1e21_V_per_m2": 1.44, "asymmetry": 0.93, "isotope": "25Mg", "quadrupole_coupling_size_MHz": 6.94, "highest_NQR_line_MHz": 1.86}, "Mg2": {"Vzz_1e21_V_per_m2": 1.46, "asymmetry": 0.73, "isotope": "25Mg", "quadrupole_coupling_size_MHz": 7.01, "highest_NQR_line_MHz": 1.94}, "Mg3": {"Vzz_1e21_V_per_m2": -1.68, "asymmetry": 0.62, "isotope": "25Mg", "quadrupole_coupling_size_MHz": 8.09, "highest_NQR_line_MHz": 2.28}, "Mg4": {"Vzz_1e21_V_per_m2": 0.54, "asymmetry": 0.7, "isotope": "25Mg", "quadrupole_coupling_size_MHz": 2.61, "highest_NQR_line_MHz": 0.726}, "Mg5": {"Vzz_1e21_V_per_m2": 0.46, "asymmetry": 1.0, "isotope": "25Mg", "quadrupole_coupling_size_MHz": 2.22, "highest_NQR_line_MHz": 0.589}, "Mg6": {"Vzz_1e21_V_per_m2": -1.65, "asymmetry": 0.66, "isotope": "25Mg", "quadrupole_coupling_size_MHz": 7.94, "highest_NQR_line_MHz": 2.22}, "Mn1": {"Vzz_1e21_V_per_m2": 3.89, "asymmetry": 0.37, "isotope": "55Mn", "quadrupole_coupling_size_MHz": 31.0, "highest_NQR_line_MHz": 9.08}, "Mn2": {"Vzz_1e21_V_per_m2": -5.26, "asymmetry": 0.35, "isotope": "55Mn", "quadrupole_coupling_size_MHz": 42.0, "highest_NQR_line_MHz": 12.3}, "Mn3": {"Vzz_1e21_V_per_m2": -3.05, "asymmetry": 0.82, "isotope": "55Mn", "quadrupole_coupling_size_MHz": 24.3, "highest_NQR_line_MHz": 6.63}, "Mn4": {"Vzz_1e21_V_per_m2": -3.25, "asymmetry": 0.98, "isotope": "55Mn", "quadrupole_coupling_size_MHz": 25.9, "highest_NQR_line_MHz": 6.88}, "Mn5": {"Vzz_1e21_V_per_m2": -5.23, "asymmetry": 0.42, "isotope": "55Mn", "quadrupole_coupling_size_MHz": 41.8, "highest_NQR_line_MHz": 12.1}, "Mn6": {"Vzz_1e21_V_per_m2": 3.99, "asymmetry": 0.34, "isotope": "55Mn", "quadrupole_coupling_size_MHz": 31.8, "highest_NQR_line_MHz": 9.34}, "B1": {"Vzz_1e21_V_per_m2": 2.71, "asymmetry": 0.14, "Vzz_axis": "at 90° to its shortest bond (to O)", "isotope": "11B", "quadrupole_coupling_size_MHz": 2.66, "highest_NQR_line_MHz": 1.34}, "B2": {"Vzz_1e21_V_per_m2": 2.71, "asymmetry": 0.15, "Vzz_axis": "along b", "isotope": "11B", "quadrupole_coupling_size_MHz": 2.66, "highest_NQR_line_MHz": 1.34}, "B3": {"Vzz_1e21_V_per_m2": 2.71, "asymmetry": 0.15, "Vzz_axis": "at 90° to its shortest bond (to O)", "isotope": "11B", "quadrupole_coupling_size_MHz": 2.66, "highest_NQR_line_MHz": 1.34}, "B4": {"Vzz_1e21_V_per_m2": 2.71, "asymmetry": 0.15, "Vzz_axis": "at 89° to its shortest bond (to O)", "isotope": "11B", "quadrupole_coupling_size_MHz": 2.66, "highest_NQR_line_MHz": 1.34}, "O1": {"Vzz_1e21_V_per_m2": 6.2, "asymmetry": 0.78, "isotope": "17O", "quadrupole_coupling_size_MHz": 3.84, "highest_NQR_line_MHz": 1.05}, "O2": {"Vzz_1e21_V_per_m2": 6.22, "asymmetry": 0.74, "isotope": "17O", "quadrupole_coupling_size_MHz": 3.85, "highest_NQR_line_MHz": 1.06}, "O3": {"Vzz_1e21_V_per_m2": -4.21, "asymmetry": 0.81, "isotope": "17O", "quadrupole_coupling_size_MHz": 2.6, "highest_NQR_line_MHz": 0.71}, "O4": {"Vzz_1e21_V_per_m2": -3.95, "asymmetry": 0.73, "isotope": "17O", "quadrupole_coupling_size_MHz": 2.45, "highest_NQR_line_MHz": 0.677}, "O5": {"Vzz_1e21_V_per_m2": 4.9, "asymmetry": 0.74, "isotope": "17O", "quadrupole_coupling_size_MHz": 3.03, "highest_NQR_line_MHz": 0.838}, "O6": {"Vzz_1e21_V_per_m2": 5.38, "asymmetry": 0.83, "isotope": "17O", "quadrupole_coupling_size_MHz": 3.33, "highest_NQR_line_MHz": 0.905}, "O7": {"Vzz_1e21_V_per_m2": 5.76, "asymmetry": 0.81, "isotope": "17O", "quadrupole_coupling_size_MHz": 3.56, "highest_NQR_line_MHz": 0.973}, "O8": {"Vzz_1e21_V_per_m2": 5.82, "asymmetry": 0.83, "isotope": "17O", "quadrupole_coupling_size_MHz": 3.6, "highest_NQR_line_MHz": 0.98}, "O9": {"Vzz_1e21_V_per_m2": 5.83, "asymmetry": 0.14, "isotope": "17O", "quadrupole_coupling_size_MHz": 3.61, "highest_NQR_line_MHz": 1.08}, "O10": {"Vzz_1e21_V_per_m2": 5.9, "asymmetry": 0.14, "isotope": "17O", "quadrupole_coupling_size_MHz": 3.65, "highest_NQR_line_MHz": 1.09}, "O11": {"Vzz_1e21_V_per_m2": 5.89, "asymmetry": 0.08, "isotope": "17O", "quadrupole_coupling_size_MHz": 3.65, "highest_NQR_line_MHz": 1.09}, "O12": {"Vzz_1e21_V_per_m2": 5.64, "asymmetry": 0.02, "isotope": "17O", "quadrupole_coupling_size_MHz": 3.49, "highest_NQR_line_MHz": 1.05}, "O13": {"Vzz_1e21_V_per_m2": 5.8, "asymmetry": 0.82, "isotope": "17O", "quadrupole_coupling_size_MHz": 3.59, "highest_NQR_line_MHz": 0.978}, "O14": {"Vzz_1e21_V_per_m2": 5.77, "asymmetry": 0.82, "isotope": "17O", "quadrupole_coupling_size_MHz": 3.57, "highest_NQR_line_MHz": 0.974}, "O15": {"Vzz_1e21_V_per_m2": 5.18, "asymmetry": 0.74, "isotope": "17O", "quadrupole_coupling_size_MHz": 3.21, "highest_NQR_line_MHz": 0.885}, "O16": {"Vzz_1e21_V_per_m2": 5.4, "asymmetry": 0.83, "isotope": "17O", "quadrupole_coupling_size_MHz": 3.34, "highest_NQR_line_MHz": 0.909}, "O17": {"Vzz_1e21_V_per_m2": -3.86, "asymmetry": 0.68, "isotope": "17O", "quadrupole_coupling_size_MHz": 2.39, "highest_NQR_line_MHz": 0.666}, "O18": {"Vzz_1e21_V_per_m2": -4.24, "asymmetry": 0.79, "isotope": "17O", "quadrupole_coupling_size_MHz": 2.62, "highest_NQR_line_MHz": 0.718}, "O19": {"Vzz_1e21_V_per_m2": 6.16, "asymmetry": 0.77, "isotope": "17O", "quadrupole_coupling_size_MHz": 3.81, "highest_NQR_line_MHz": 1.05}, "O20": {"Vzz_1e21_V_per_m2": 6.22, "asymmetry": 0.73, "isotope": "17O", "quadrupole_coupling_size_MHz": 3.85, "highest_NQR_line_MHz": 1.07}}}, "ground_state": {"method": "r²SCAN+U", "program": "dft", "energy_above_hull_meV_per_atom": 10, "magnetic_order": "ferrimagnetic"}, "notes_on_the_results": {"notes": ["By Löwdin's projections, B1's p orbital along the axis of Vzz holds 0.54 electrons, and the two across it 0.64 each on average; B2's p orbital along the axis of Vzz holds 0.54 electrons, and the two across it 0.64 each on average; B3's p orbital along the axis of Vzz holds 0.54 electrons, and the two across it 0.64 each on average. These counts move charge from anions to cations, so they compare only between sites with like neighbours, and to about 0.03 electron. In our tests an imbalance of under 0.2 electron followed the gradient poorly.", "Where the asymmetry is near 1, Vzz's sign and axis say little.", "The remaining notes are on the crystal's structure and ground state.", "The crystal's relaxation began in space group P2_1/m with 36 atoms in the primitive cell, and didn't keep that symmetry.", "Its opposed Mn moments are equal, as in an antiferromagnet, and it counts as ferrimagnetic only because no symmetry relates their sites.", "The electrons with a U may settle in several states, and this is the lowest that a search found in this cell."]}, "run_times": {"this_property": ["r²SCAN+U single point with electric field gradients (36 atoms, 108 k-points, spin-polarised): 2.0 min on 16 vCPUs (AMD EPYC).", "r²SCAN+U single point (36 atoms, 108 k-points, spin-polarised): 2.9 min on 16 vCPUs (AMD EPYC).", "Together these used 78 vCPU-minutes."]}}